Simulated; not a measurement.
{"formula": "Gd2Fe3Si5", "space_group": "P4/mnc", "property": "Mössbauer parameters", "of": {"nucleus": "155Gd"}, "method": {"name": "r²SCAN", "program": "dft", "known_error": "In our tests its isomer shifts missed 17 measured ones by 0.02 mm/s on average, of a range of 0.7."}, "notes": ["The parameters are for atoms at rest. Velocities are for the γ ray of 86.5 keV. The coupling is eQVzz, for the ground level's tabulated quadrupole moment Q of +1270 mb (Stone, IAEA, INDC(NDS)-0833, 2021).", "The isomer shift is against a source in SmPd₃, from the density at the nucleus by a straight line that is fitted to the measured shifts of 17 sites. Thirteen of those sites are in closely related silicides, and none is in an oxide. In our tests on three metals, Vzz was 0.4 to 1.6 times the measured one.", "Spin–orbit coupling is left out, which can move the gradients at and beside Gd. In our tests it moved some heavy elements' by next to nothing, and Bi's in Bi₂Se₃ by over half.", "The gradients are those of the magnetic state, whose order, uneven filling of the orbitals or slight distortion can give a site a gradient or an asymmetry that the structure's symmetry forbids.", "A range runs over a site's atoms, which the magnetic state makes differ.", "The remaining notes are on the crystal's structure and ground state.", "r²SCAN puts the magnetic metals Cr, Fe and Co too low in energy beside many of their compounds, so one that has been made can seem unstable, most of all where that element is among its competing phases.", "r²SCAN can give a metal moments that are too large, or that the real one lacks, and can choose the wrong order."], "caution": "The crystal's structure or ground state is in some doubt; see the notes after the results.", "structure": {"cell": {"a": 10.352, "c": 5.547}, "sites": [["Gd", "8h", 0.068, 0.2366, 0], ["Fe", "4d", 0, 0.5, 0.25], ["Fe", "8h", 0.3534, 0.6241, 0], ["Si", "4e", 0, 0, 0.2794], ["Si", "8g", 0.1777, 0.6777, 0.25], ["Si", "8h", 0.1785, 0.4809, 0]], "relaxed_in": "r²SCAN", "starting_structure": "a calculated one from the Open Quantum Materials Database"}, "values": {"sites": {"Gd": {"isomer_shift_mm_per_s": 0.5, "quadrupole_coupling_mm_per_s": 3.59, "Vzz_1e21_V_per_m2": 8.17, "asymmetry": {"from": 0.27, "to": 0.35}, "Vzz_axis": "at right angles to c"}}}, "ground_state": {"method": "r²SCAN", "program": "dft", "energy_above_hull_meV_per_atom": 9, "magnetic_order": "antiferromagnetic", "kind_of_order_is_decided_in_this_method": false}, "notes_on_the_results": {"notes": ["No hyperfine field is given, since in our tests at Eu and Gd its contact part was 3 to 8 times the whole measured field.", "The remaining notes are on the crystal's structure and ground state.", "The magnetic order is undecided, since the lowest states are too close to rank with confidence."]}, "run_times": {"this_property": ["r²SCAN single point with electric field gradients, 2 runs (40 atoms, spin-polarised): 8.7 min (90 k-points) and 26 min (192 k-points) on 16 vCPUs (AMD EPYC)."]}}